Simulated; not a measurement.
{"formula": "Cs2PaW3O12", "space_group": "R-3m", "property": "optical response and colour of a metal", "method": {"name": "r²SCAN", "program": "dft", "known_error": "In our tests on 21 metals, its reflectance near 633 nm missed the measured one by 4 percentage points in the median, but by 19 to 28 in copper, TiN and AuAl₂, and in an earlier test by 38 in VN."}, "notes": ["The spectrum is that of independent particles, without local fields or spin–orbit coupling. The free electrons' damping isn't calculated, but taken as 0.1 eV. The transitions between bands are smeared by 0.1 eV, and their lifetimes, which would smooth peaks and dips, are left out.", "A reflectance is a flat surface's at normal incidence, and the colour is that of its mirror reflection in daylight. They and ε are means over polarisations. The film is free-standing and has that mean ε, and the sunlight is AM1.5G. The sphere is far smaller than the wavelength, and a value for a range is a mean over photon energy.", "Correlation, which makes the electrons of a narrow f band heavier, is left out, so the real plasma energies are probably lower. r²SCAN misplaces the f levels of Pa, so the transitions from or to them are unreliable.", "The lowest plasmon is taken as the first energy at which ε₁ rises through zero with an ε₂ under 2, or under 5 if that zero is sharp. The strongest peak of energy loss can lie far higher.", "The remaining notes are on the crystal's structure and ground state.", "Few compounds of Pa have been made, so a missing competing phase is likelier than usual."], "values": {"unscreened_plasma_energy_of_free_electrons_eV": 1.82, "least_unscreened_plasma_energy_over_polarisations_eV": 1.7, "polarisation_of_plasmon_and_onset": "along c", "lowest_plasmon_eV": 0.97, "interband_onset_eV": null, "width_of_clear_window_above_plasmon_eV": 2.58, "reflectance_percent": {"450 nm": 17, "550 nm": 14, "633 nm": 12, "650 nm": 12}, "permittivity_at_633_nm": {"ε1": 4.3, "ε2": 0.12}, "interband_ε2": {"0.5 eV": 0.31, "0.75 eV": 0.12, "1 eV": 0.17, "1.25 eV": 0.19, "1.5 eV": 0.19, "2 eV": 0.07, "3 eV": 0.22, "5 eV": 4.4}, "colour_CIELAB": {"L*": 44, "a*": -1, "b*": -7, "C*": 7}, "sunlight_absorbed_by_an_opaque_piece_percent": 82, "daylight_through_a_10_nm_film_percent": 95, "width_of_hyperbolic_range_eV": 0.01, "absorption_of_a_small_sphere_in_water_um2_per_um3": {"400 to 700 nm": 0.38, "700 to 1350 nm": 1.4}, "mean_interband_ε2_from_800_to_2500_nm": 0.18}, "structure": {"cell": {"a": 7.352, "c": 18.983}, "sites": [["Cs", "6c", 0, 0, 0.3809], ["Pa", "3a", 0, 0, 0], ["W", "9d", 0.5, 0, 0.5], ["O", "18h", 0.1223, 0.8777, 0.1791], ["O", "18h", 0.1386, 0.8614, 0.9328]], "relaxed_in": "r²SCAN", "starting_structure": "a calculated one from the Alexandria database"}, "ground_state": {"method": "r²SCAN", "program": "dft", "energy_above_hull_meV_per_atom": 24, "magnetic_order": "none"}, "notes_on_the_results": {"notes": ["The free electrons' plasma energy is 1.82 eV (1.7 across c and 2.0 along c). The plasmon is given for light polarised along c, where the crystal conducts best. With the transitions between bands, the lowest plasmon lies at 0.97 eV, where that polarisation's ε₁ rises through zero and ε₂, with the free electrons' part, is 0.47. By axis, the lowest plasmons are: 0.86 eV across c and 0.97 eV along c.", "Up to 8 eV, the mean ε₂ of the transitions between bands has a local peak of 11 at 4.4 eV. For light polarised along c, the ε₂ of the transitions between bands is already over 1 at 0.3 eV, the lowest energy that is looked at, so no onset is given. But it falls under 1 higher up. Counting only energies below 5 eV, it stays there longest from 0.40 eV, and that stretch ends at 3.55 eV. It stays under 1 from the plasmon up to 3.55 eV, which is a clear window of 2.58 eV.", "Between 0.5 and 5 eV, a small sphere of it in water absorbs with its most prominent peak at 0.67 eV, where its cross-section for each volume is 46 μm² per μm³ and ε is −3.3 + 1.1i for the polarisation that absorbs most. By 5 eV that cross-section has risen further, to 77. The sphere's plasmon needs ε₁ near −3.5 and a small ε₂.", "From 4.55 eV to 5.35 eV, ε₁ is negative for one polarisation and positive for another, and that is the widest of several such stretches. But to count as hyperbolic it has to be larger in size than ε₂ in both, and no such range is 0.05 eV wide. Within that stretch it comes nearest at 4.86 eV, where ε is −2.0 + 5.0i across c and 2.2 + 5.4i along c.", "The remaining notes are on the crystal's structure and ground state.", "The ground state's Fermi level lies about 0.2 eV above a gap of about 2.5 eV, with 1 electron between them for every 18 atoms."]}, "run_times": {"this_property": ["r²SCAN single point with independent-particle optics (18 atoms, 6×6×6 k-mesh, 191 bands, k·p interpolation between the k-points): 3.6 min on 4 vCPUs (Intel Xeon)."]}}